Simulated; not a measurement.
{"formula": "Hg2Cd2ZnTe5", "space_group": "I-4m2", "property": "point defect", "of": {"defect": "Te vacancy", "site": ["Te", "2c", 0, 0.5, 0.25]}, "method": {"name": "DD-RSH-CAM supercell at one k-point, with the atoms held where r²SCAN+rVV10 left them after a search in PBEsol, and corrected for its size", "program": "VASP 6.6.1, with our DFT code for the band gap and the permittivities, and pydefect 0.10.1 for the correction", "known_error": "Seven anion vacancies' levels were 0.2 eV from measured ones on average."}, "notes": ["Those differ slightly, which adds to the error of any difference between the runs, and can by itself fail a check.", "Only the nearest neighbours are listed, so longer bonds may be left out.", "The remaining notes are on the crystal's structure and ground state.", "The ground state's two gaps alone don't show whether spin–orbit coupling has inverted the bands.", "With spin–orbit coupling a gap in r²SCAN+rVV10 is usually too narrow, unless the bands are inverted, so it needn't be nearer the real one than the gap without."], "caution": "The crystal's structure or ground state is in some doubt; see the notes after the results.", "values": {"host_band_gap_eV": 1.15, "stable_charges": [2, 0], "transition_levels": [{"charges": "+2/0", "above_valence_band_eV": 0.57, "below_conduction_band_eV": 0.58}]}, "structure": {"cell": {"a": 4.536, "c": 32.356}, "sites": [["Hg", "4e", 0, 0, 0.1985], ["Cd", "4e", 0, 0, 0.4046], ["Zn", "2a", 0, 0, 0], ["Te", "2c", 0, 0.5, 0.25], ["Te", "4f", 0, 0.5, 0.0438], ["Te", "4f", 0, 0.5, 0.6467]], "relaxed_in": "r²SCAN+rVV10", "starting_structure": "a calculated one, made by putting other elements into a structure from the Materials Project or the Crystallography Open Database and relaxing it with the learned potential PET-OMat"}, "ground_state": {"method": "r²SCAN+rVV10", "program": "our DFT code", "energy_above_hull_meV_per_atom": 11, "magnetic_order": "none"}, "notes_on_the_results": {"notes": ["Charges from +2 to −4 were calculated, in a supercell of 50 atoms whose images lie 10.1 Å apart. There, at one mean-value k-point, away from Γ, VASP relaxed 22 defect structures with PBEsol, and then, with r²SCAN+rVV10, the best at each charge that the defect held. A relaxation stops, often at its first step in the second functional, once it is predicted to gain under 4 meV more in the first or 8 meV in the second, and that gain is counted. One that runs out of steps may have up to 50 meV left. The size correction (after Kumagai and Oba) uses a static permittivity taken as 12.7 to 14.3 by axis. In our DFT code's perturbation theory with r²SCAN a polar vibration is too near zero in frequency to fix the permittivity, and that vibration is taken as real and very soft. That functional gives this crystal a direct gap of only 0.49 eV, so the permittivity is a rough one, from a coarse k-mesh that avoids the points of high symmetry. Of three sites it is on the one that is lowest at a charge of +2, by 0.37 and 0.72 eV in PBEsol. Its other charges were started only there, and on another site its levels may differ.", "VASP then ran DD-RSH-CAM on five of the defect's structures and on the perfect cell, with the atoms held. Those are the states that were stable in r²SCAN or might become so, and the hybrid hasn't tested any other charge. The valence-band top is the perfect cell's highest level, moved by r²SCAN's step from its k-point to the true top, and the gap of 1.2 eV is DD-RSH-CAM's by our DFT code. These values leave out spin–orbit coupling, which narrows the ground state's gap by 0.24 eV. DD-RSH-CAM's share of exact exchange falls from 100% at short range to 10% at long range, which is the inverse of the crystal's electronic permittivity, and is half way between at 0.4 Å.", "As the Fermi level rises through the gap, the defect's charge goes from +2 to 0. (+2/0) lies 0.57 eV above the valence-band top and 0.58 eV below the conduction-band bottom. It takes more than one electron at once (negative U), and there the charge +1 lies 0.56 eV higher by a hydrogen-like estimate. No negative state was found to be stable in the gap (though the crossing (0/−2) lies only 0.03 eV inside the conduction band).", "Counting from the valence-band top, the study from r²SCAN+rVV10's energies, in HSE06's gap of 0.9 eV, has (+2/0) at 0.33 eV. That puts (+2/0) 0.55 eV below HSE06's conduction-band bottom.", "At a charge of +2, its 4 nearest Hg (at first 2.81 Å away) move about 0.65 Å outwards. At a charge of 0, one Hg atom nearby moves 1.6 Å towards the site, and then has 1 Hg at 2.76 Å and 2 Te at 3.25 Å.", "The remaining notes are on the crystal's structure and ground state.", "In r²SCAN+rVV10, a gap as narrow as this crystal's is often half the real one, or less."]}, "run_times": {"this_property": ["Our DFT code, r²SCAN DFPT permittivity and Born charges with their ground state (10 atoms, 128 k-points, further k-points of its own for the field's response): 52 s on 16 vCPUs (AMD EPYC).", "Our DFT code, RPA@r²SCAN dielectric matrix at one q-point with its ground state (10 atoms, 9 k-points, 1,388 empty bands, 150 eV screening cutoff): 1.8 min on 16 vCPUs (AMD EPYC).", "Our DFT code, DD-RSH-CAM single point (10 atoms, 49 k-points): 2.1 min on 16 vCPUs (AMD EPYC).", "Our DFT code, DD-RSH-CAM's screened stand-in single point with band energies (10 atoms, 49 k-points, bands at 1 k-point): 2.6 min on 16 vCPUs (AMD EPYC).", "Our DFT code, r²SCAN single point, 2 runs (10 atoms): 9 s (25 k-points) and 17 s (128 k-points) on 4 vCPUs (AMD EPYC).", "Our DFT code, r²SCAN single point with band energies, 2 runs (10 atoms, 81 k-points): 14 s (bands at 3 k-points) and 31 s (bands at 53 k-points) on 4 vCPUs (AMD EPYC).", "Our DFT code, HSE06 single point with band energies (10 atoms, 49 k-points, bands at 1 k-point): 2.0 min on 16 vCPUs (AMD EPYC).", "Our DFT code, r²SCAN single point with band energies (10 atoms, 81 k-points, bands at 4 k-points): 22 s on 4 vCPUs (Intel Xeon Platinum 8259CL).", "Our DFT code, r²SCAN DFPT permittivity and Born charges with their ground state (10 atoms, 25 k-points): 2.9 min on 16 vCPUs (Intel Xeon).", "Our DFT code, r²SCAN DFPT Γ-point phonons with their ground state (10 atoms, 25 k-points): 82 min on 4 vCPUs (Intel Xeon 6975P-C).", "pydefect, finite-size charge corrections, 30 runs: 2 to 3 s each on 4 vCPUs (AMD EPYC), summing to 65 s.", "Its runs, timed or not, include those on the perfect crystal, and the semilocal search for the defect's structures."]}}